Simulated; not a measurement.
{"formula": "K2FeF5", "space_group": "C2/m", "property": "band gap and magnetic moments under pressure", "method": {"name": "r²SCAN+U (U = 2.5 eV on Fe), from cells of slightly less and more volume with the shape and atoms relaxed, at 0 K", "program": "dft", "known_error": "In our tests of r²SCAN on nine mostly stiff crystals without moments, the gap's dE/d ln V was on average 1.0 eV from the measured one and its dE/dP 7 meV per GPa, though a soft crystal's error per GPa can be many times that, and those tests say nothing of a magnet's slopes."}, "notes": ["The remaining notes are on the crystal's structure and ground state.", "In our tests on five chlorides and bromides, the gap in r²SCAN with a U was up to 1.5 eV too narrow. We have tested no fluoride, whose gap may be several eV too narrow.", "r²SCAN+U can choose the wrong magnetic order, or give one to a crystal that really has none."], "caution": "Some of these results are doubtful; see the notes after them.", "values": {"gap_slope_with_pressure_meV_per_GPa": 2.6, "gap_slope_with_log_volume_eV": -0.1, "least_direct_gap_slope_with_log_volume_eV": -0.12, "log_moment_slope_with_log_volume": 0.01, "hydrostatic_bulk_modulus_GPa": 39.3}, "structure": {"cell": {"a": 13.051, "b": 5.716, "c": 7.259, "beta": 118.4}, "sites": [["K", "4i", 0.0276, 0, 0.7542], ["K", "4i", 0.3329, 0, 0.7282], ["Fe", "4i", 0.313, 0, 0.2224], ["F", "4e", 0.25, 0.25, 0], ["F", "4i", 0.1576, 0, 0.1937], ["F", "4i", 0.4438, 0, 0.1708], ["F", "8j", 0.1357, 0.2579, 0.5748]], "relaxed_in": "r²SCAN+U (U = 2.5 eV on Fe)", "starting_structure": "a measured one from the Crystallography Open Database"}, "ground_state": {"method": "r²SCAN+U", "program": "dft", "energy_above_hull_meV_per_atom": 0, "band_gap_eV": 3.98, "magnetic_order": "antiferromagnetic"}, "notes_on_the_results": {"notes": ["With 2% less and more volume (steps of 0.02 in ln V), and the shape and atoms relaxed, in the same magnetic order, the pressure changes by +0.83 and −0.74 GPa, which is a bulk modulus of 39.3 GPa. Each 1% of volume changes a by 0.27%, b by 0.26% and c by 0.41%, and the angles too.", "The r²SCAN+U gap changes by +2 meV when squeezed and by −2 meV when stretched, so dE/d ln V is −0.10 eV and dE/dP is 2.6 meV per GPa.", "The least direct gap changes by +2 meV when squeezed and by −3 meV when stretched, so its dE/d ln V is −0.12 eV and its dE/dP is 3.0 meV per GPa.", "The integral of the spin density's size, which is 0.62 μB per atom, changes by −0.02% when squeezed and by +0.01% when stretched, so d ln m/d ln V is 0.01.", "A slope of under 1 eV in the volume is within the method's error, so even its sign is unsure."]}, "run_times": {"this_property": ["r²SCAN+U relaxation in a fixed cell, 7 runs (16 atoms, 200 k-points, spin-polarised): from 35 s (1 step) to 67 s (5 steps) on 16 vCPUs (AMD EPYC), summing to 5.9 min.", "r²SCAN+U single point with band energies, 3 runs (16 atoms, 200 k-points, bands at 54 k-points, spin-polarised): 37 to 46 s each on 16 vCPUs (AMD EPYC), summing to 2.0 min.", "Together these used 2.1 vCPU-hours."]}}